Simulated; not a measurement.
{"formula": "Na3SmTm2O6", "space_group": "C2/m", "property": "band gap", "method": {"name": "HSE06, without phonons or spin–orbit coupling", "program": "our DFT code", "known_error": "In our tests on crystals other than halides to which it gave 4 to 6 eV, HSE06 missed 14 measured band gaps by 0.4 eV on average, nearly always too narrow, and 28 edges of absorption by as much, either way."}, "notes": ["Real 4f levels can lie within the gap, and absorb light below it.", "The remaining notes are on the crystal's structure and ground state.", "Sm and Tm are calculated as trivalent, with their 4f electrons held in the core, so those moments and levels are left out. Their PAW files are pslibrary's, regenerated with an added f projector that was set by agreement with VASP.", "Sm's empty 4f level may really lie below the conduction band, and narrow the gap. Tm's empty 4f level may really lie below the conduction band, and narrow the gap."], "values": {"band_gap_eV": 5.79, "gap_type": "direct", "valence_top_at": "Γ", "conduction_bottom_at": "Γ", "least_direct_gap_eV": 5.79}, "structure": {"cell": {"a": 5.874, "b": 10.178, "c": 5.833, "beta": 109.56}, "sites": [["Na", "2a", 0, 0, 0], ["Na", "4g", 0, 0.3292, 0], ["Sm", "2d", 0, 0.5, 0.5], ["Tm", "4h", 0, 0.1666, 0.5], ["O", "4i", 0.2256, 0, 0.7132], ["O", "8j", 0.243, 0.3274, 0.7117]], "relaxed_in": "r²SCAN", "starting_structure": "a calculated one from the Alexandria database"}, "ground_state": {"method": "r²SCAN", "program": "our DFT code", "energy_above_hull_meV_per_atom": 19, "band_gap_eV": 4.92, "magnetic_order_without_4f_moments": "none"}, "run_times": {"this_property": ["Our DFT code, HSE06 single point with band energies (12 atoms, 36 k-points, bands at 5 k-points): 75 s on 16 vCPUs (Intel Xeon)."]}}